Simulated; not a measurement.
{"step": "OH* → H* + O*", "face": "Ni(111)", "about": "Part of a network of reactions for the thermal atomic layer deposition of Ni on itself. The slab was cut from the crystal at rev-vdW-DF2's lattice (a = 3.497 Å), and is 6.1 Å thick, with its lowest 50% of atoms held. It's a magnet in rev-vdW-DF2, with up to 0.7 μB on an atom, and the learned potentials that proposed its structures take no spin. In rev-vdW-DF2's tests of this slab with Cl, CO and an adatom, a finer k-mesh than the energies' moved an energy of adsorption by up to 0.01 eV (0.8%), a wider cell (where the site was the same) by 0.007 eV (0.4%), and more held layers by 0.01 eV (0.6%), where the percentages are of those energies' mean size. r²SCAN+rVV10 makes the clean slab a stronger magnet than rev-vdW-DF2 does (0.81 μB an atom against 0.65), and can stand apart on it: counted from CH₄ and H₂, it puts a C atom 0.48 eV higher, against at most 0.13 on the pure metals without spin.", "method": "Plane-wave PAW DFT in our DFT code. rev-vdW-DF2 made the structures and vibrations, from starts that learned potentials proposed, and r²SCAN+rVV10, optB88-vdW and RPBE are single points on those structures. optB88-vdW is close kin to rev-vdW-DF2, so their agreement shows little, and RPBE has no dispersion, so it binds large fragments too weakly. A star marks what is adsorbed. Each fragment is alone in its cell on a clean face, where a film that grows is crowded and rough. Energies are electronic, with no zero-point energy unless they say so. The slab is Ni64, with its lowest 32 atoms held, in a cell of 0.85 nm² by 22.5 Å, with a dipole correction. Its k-mesh is 2×2 shifted for structures and 3×3 shifted for energies, which are extrapolated from a Gaussian smearing of 0.2 eV. Each energy had a search for lower electronic states. rev-vdW-DF2's also tested for a magnet, and the other methods have spin only where it found one. Wavenumbers are with the slab held still, so by the reduced mass the stretch of a bond to one of its atoms is too low, by up to about half where that atom is much the lighter. Reactants and products are each at their lowest found, and apart, from runs that aren't among those timed here. Atoms count as bonded within 1.22 times the sum of their covalent radii plus 0.1 Å, and hollows of different stacking aren't told apart.", "search": "The learned potential PET-MAD began 18 scans and 40 guesses with the bonds half made, and refined the lowest, which it also tried at 24 other places. Another learned potential climbed from 32 copies of the lowest tops. DFT tried 3 of the lowest paths, and a lower one may exist. Moves between sites and conformers are taken to be faster than the step. One calculator jumped between all these structures, which is the likely cause of any warning on its trajectory's energy.", "known_errors": ["Against 15 barriers of small molecules on Ru, Rh, Ir and NiAl, derived from measurements (three are those of functionals that match molecular beams, one of them RPBE), the mean absolute error was 0.41 eV (46% of the mean size) in rev-vdW-DF2, 0.50 (55%) in r²SCAN+rVV10, 0.35 (39%) in optB88-vdW and 0.16 (18%) in RPBE. On average rev-vdW-DF2 put the 7 from the gas 0.56 eV (77%) too low, the 5 splittings on the surface 0.29 eV (31%) too low and the 3 recombinations 0.28 eV (22%) too high. In rev-vdW-DF2, 29 differences between them of over 0.2 eV (0.87 on average) were 58% off, and 86% had the right sign. So rev-vdW-DF2 missed our pass mark (0.2 eV and 25%, with differences under 50% off and 85% right in sign). RPBE met it. Trends between faces are barely tested. No measured case had a halogen, a precursor or a large ligand, or was on Mo or a silicide.", "A random 162 steps were searched again on PET-MAD alone, about three times as hard and from another seed. In rev-vdW-DF2 its top was over 0.1 eV lower (about 14% of a typical barrier) in 24, and that much higher in 11. Only 10 of the lower ones were converged saddles that lead to the products, and those were at most 0.5 eV lower.", "As a test of the program alone, VASP made r²SCAN+rVV10 single points on the same structures for 1099 steps of smaller fragments without spin. Its barriers differed from our DFT code's by a mean 0.004 eV (0.6% of their mean size), and by at most 0.03."], "outcome": "The top is a saddle that was converged on DFT's forces, with a negative curvature along its mode. DFT relaxations from its two sides gave the structures before and after it. Those could stop at 0.05 eV/Å, so either may be a shelf and no true minimum.", "top_above_the_reactants_eV": {"rev-vdW-DF2": 1.03, "r²SCAN+rVV10": 1.27, "optB88-vdW": 1.09, "RPBE": 1.05, "range": "0.24 eV, 22% of their mean size (0.24 eV without RPBE)"}, "reaction_energy_eV": {"rev-vdW-DF2": -0.22, "r²SCAN+rVV10": -0.03, "optB88-vdW": -0.19, "RPBE": -0.18, "range": "0.19 eV, 123% of their mean size (0.19 eV without RPBE)", "signs": "too near zero to tell"}, "rates": {"about": "By transition-state theory, at kT/h over the highest in free energy of the top and the two sides, with no tunnelling, diffusion or count of equivalent paths. Where two fragments meet, a constant is per site, and is to be multiplied by both coverages. The adsorbate's atoms vibrate harmonically on a rigid slab, with imaginary modes and those under 50 cm⁻¹ raised to that, which understates the entropy of what is loosely bound.", "°C": [200, 300, 400], "forward": {"rev-vdW-DF2_zero_point_change_to_the_top_eV": -0.2, "rev-vdW-DF2_prefactor_over_the_top_at_300_°C_per_s": "1.0e+13", "log10_rate_constant_per_s": {"rev-vdW-DF2": [4.0, 5.6, 6.8], "r²SCAN+rVV10": [1.5, 3.6, 5.0], "optB88-vdW": [3.4, 5.1, 6.3], "RPBE": [3.9, 5.5, 6.7], "range": [2.5, 2.0, 1.8], "range_without_RPBE": [2.5, 2.0, 1.8]}}, "backward": {"rev-vdW-DF2_zero_point_change_to_the_top_eV": -0.1, "rev-vdW-DF2_prefactor_over_the_top_at_300_°C_per_s": "2.5e+13", "log10_rate_constant_per_s": {"rev-vdW-DF2": [1.0, 3.3, 4.9], "r²SCAN+rVV10": [0.5, 2.9, 4.5], "optB88-vdW": [0.8, 3.1, 4.7], "RPBE": [1.3, 3.5, 5.1], "range": [0.8, 0.6, 0.6], "range_without_RPBE": [0.5, 0.4, 0.4]}}}, "in_rev-vdW-DF2": {"apart": {"OH*": "O to 3 Ni", "H*": "H to 3 Ni", "O*": "O to 3 Ni"}, "along_the_path": {"before": {"eV_against_the_top_on_the_structures_mesh": -1.02, "parting_O1–H2_Å": 0.97, "bonded": "O to 3 Ni"}, "top": {"eV_against_the_top_on_the_structures_mesh": 0.0, "parting_O1–H2_Å": 1.32, "bonded": "O to 3 Ni; H to 1 Ni"}, "after": {"eV_against_the_top_on_the_structures_mesh": -1.16, "parting_O1–H2_Å": 2.69, "bonded": "O to 3 Ni; H to 3 Ni"}}, "at_the_top": {"bonds_to_the_slab_Å": {"O1–Ni(s)": [1.92, 1.92, 1.93], "H2–Ni(s)": [1.82]}, "bader_charge_e": -0.7, "bader_charges_e": {"O1": -0.88, "H2": 0.18}, "work_function_eV": {"clean": 5.33, "with_it": 5.45}, "d_band_centre_of_the_bonded_atoms_when_clean_eV": -1.46, "moment_of_the_cell_μB": {"clean": 41.45, "with_it": 41.11}, "largest_move_of_a_slab_atom_Å": 0.1, "wavenumbers_cm-1": "1261i 264 285 393 461 1057", "structure_Å": "O1 0.00 0.00 1.29; H2 -0.01 1.31 1.13; Ni(s) 0.00 -1.51 0.10; Ni(s) -1.32 0.65 0.04; Ni(s) 1.32 0.65 0.05"}}, "run_times": ["a search for a fragment's poses with the learned potential PET-MAD (66 atoms): 84 s on 16 vCPUs (AMD EPYC).", "a search for a step's saddles with the learned potential PET-MAD (66 atoms): 412 s on 16 vCPUs (Intel Xeon).", "rev-vdW-DF2 search for a saddle and its ends in our DFT code, with the learned potential PET-MAD choosing the steps (66 atoms): 854 s on 16 vCPUs (AMD EPYC).", "rev-vdW-DF2 relaxation of a slab in our DFT code (64 atoms): 78 s on 16 vCPUs (AMD EPYC).", "rev-vdW-DF2 single point on a slab in our DFT code, with a search for lower electronic states, 3 runs (64 to 66 atoms): 145 to 186 s each on 16 vCPUs (AMD EPYC, Intel Xeon).", "r²SCAN+rVV10 single point on a slab in our DFT code, with a search for lower electronic states, 2 runs (64 to 66 atoms): 427 to 550 s each on 16 vCPUs (AMD EPYC, Intel Xeon).", "optB88-vdW single point on a slab in our DFT code, with a search for lower electronic states, 2 runs (64 to 66 atoms): 158 to 164 s each on 16 vCPUs (AMD EPYC).", "RPBE single point on a slab in our DFT code, with a search for lower electronic states, 2 runs (64 to 66 atoms): 209 to 316 s each on 16 vCPUs (Intel Xeon).", "searches for saddles and their ends with a learned potential, and not DFT (66 atoms): 10 s on one shared H100.", "rev-vdW-DF2 force constants of an adsorbate by finite differences in our DFT code (66 atoms): 436 s on 16 vCPUs (Intel Xeon)."]}